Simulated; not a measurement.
{"material": "amorphous Al₅₆Hf₄₄ oxynitride with 30% N", "family": "amorphous high-κ oxides", "design": {"base": "Al", "second": "Hf", "second_percent": 44, "third": null, "third_percent": 0, "fourth": null, "fourth_percent": 0, "nitrogen": 30}, "nominal_atomic_percent": {"Al": 22.44, "Hf": 17.63, "N": 17.98, "O": 41.95}, "method": "One cell of this glass, which learned potentials quenched from the melt and DFT then relaxed. One cell's values scatter about the glass's. Springs kept the hot anions from pairing. So fast a quench leaves more disorder than a real glass has, and the composition may really crystallise or unmix. VASP then calculated the cells in r²SCAN+rVV10 at one k-point, without spin. A cell counts as relaxed if no force is over 0.15 eV/Å. A learned potential proposes how the ions follow a strain or a field, and directions in which it slides are pinned. That can leave one cell's modulus a fifth too high. The moduli are Voigt's averages, an upper bound. Neighbours are counted within 1.32 times the cation's usual distance to its three nearest anions, and their means are over the cations. The mean bond length averages each kind of bond's median. The formation energy is from the elements' crystals and molecules, whose runs had their own cutoff and k-meshes, with no correction. The electrons' responses are plain r²SCAN's. The spectrum is of independent electrons on a finer mesh, with the empty bands raised by HSE06's shift. Tauc's line is fitted where α is 30,000 to 200,000 per cm, and no gap is given where it ends well below the cells' lowest transitions. The index is at 633 nm, from ε∞ in a finite field, with that spectrum's dispersion.", "check_against_measurements": {"summary": "Against measurements on dense films and bulk glasses of oxides and oxynitrides, this method's mean error, and its root-mean-square error in a change, were: density 1% low and 5% (45 cases); Young's modulus 18% low and 21% (29 cases); index 1% high and 3% (34 cases); dielectric constant κ 3% low and 37% (76 cases); Tauc gap 13% low and 23% (31 cases, and 1 with no value). Over amorphous materials of all sorts, they were 1% high and 2% for 50 bond lengths, and 1% high and 13% for 53 coordination numbers. No formation energy or thermal conductivity was compared.", "properties": {"density": {"bar": "met", "least_change_taken_as_resolved": "12%"}, "Young's modulus": {"bar": "missed, with an error in a change of 21% (23% among films), against a bar of 11% and 64% for predicting no change", "least_change_taken_as_resolved": "26%"}, "refractive index": {"bar": "missed, with an error in a change of 4.1% among films, against a bar of 3.5% and 19% for predicting no change", "least_change_taken_as_resolved": "7%"}, "dielectric constant κ": {"bar": "missed, with an error in a change of 37% (45% among films), against a bar of 15% and 90% for predicting no change", "least_change_taken_as_resolved": "57%"}, "Tauc gap": {"bar": "missed, with an error in a change of 23%, against a bar of 9% and 39% for predicting no change", "least_change_taken_as_resolved": "26%"}, "mean bond length": {"bar": "missed, with an error in a change of 2.7% among films, against a bar of 2% and 22% for predicting no change", "least_change_taken_as_resolved": "4%"}, "mean coordination number": {"bar": "missed, with an error in a change of 13% (15% among films), against a bar of 10% and 69% for predicting no change", "least_change_taken_as_resolved": "17%"}}}, "atoms_in_the_cell": {"Al": 22, "Hf": 18, "N": 18, "O": 42}, "density_g_per_cm3": 6.462, "youngs_modulus_gpa": 154.332, "mean_coordination": 4.975, "mean_bond_length_angstrom": 1.983, "formation_energy_ev_per_atom": -2.81, "static_dielectric_constant": 13.497, "refractive_index": 2.045, "tauc_gap_ev": 4.244, "bulk_modulus_gpa": 114.041, "shear_modulus_gpa": 60.548, "electronic_dielectric_constant": 4.031, "hse06_gap_between_levels_at_gamma_ev": 4.148, "failures": [], "structure_from_the_learned_potential": {"cubic_cell_side_angstrom": 10.685, "positions_angstrom": {"Al": [[1.08, 5.126, 7.943], [0.124, 8.95, 4.586], [9.078, 1.764, 2.981], [7.956, 7.214, 8.794], [0.051, 4.18, 5.146], [10.245, 1.271, 5.106], [3.926, 2.219, 5.815], [4.142, 4.678, 7.179], [3.209, 6.331, 9.555], [0.276, 7.224, 10.09], [2.72, 3.774, 3.656], [7.05, 2.236, 5.21], [1.626, 10.436, 6.737], [0.391, 2.425, 7.862], [5.956, 5.049, 9.914], [8.451, 4.815, 3.709], [3.746, 0.189, 8.054], [4.332, 8.844, 10.49], [6.727, 10.14, 9.11], [3.29, 3.169, 9.151], [1.756, 0.848, 3.641], [6.533, 7.92, 0.724]], "Hf": [[9.741, 8.908, 1.551], [6.309, 3.396, 2.066], [3.64, 1.115, 0.807], [9.439, 6.708, 5.784], [5.388, 8.042, 7.213], [0.863, 6.075, 2.757], [4.13, 6.0, 1.993], [5.794, 5.218, 4.732], [4.908, 10.092, 4.755], [1.13, 3.082, 0.507], [8.657, 5.562, 0.389], [8.711, 2.336, 10.305], [8.377, 4.269, 7.739], [1.193, 10.432, 9.801], [7.23, 8.034, 3.821], [2.479, 6.91, 5.497], [6.898, 0.122, 1.611], [2.591, 8.743, 2.287]], "N": [[0.758, 10.561, 5.166], [6.91, 6.636, 10.168], [2.89, 9.807, 0.431], [7.628, 6.16, 4.775], [6.091, 9.825, 3.185], [0.726, 7.708, 5.811], [4.299, 4.877, 9.054], [10.26, 4.998, 6.834], [1.435, 3.546, 8.939], [7.896, 2.129, 1.599], [6.015, 9.646, 0.047], [7.975, 7.897, 1.825], [0.654, 8.648, 2.79], [7.58, 4.076, 9.736], [10.078, 5.792, 4.042], [2.737, 6.92, 3.357], [6.817, 3.582, 3.987], [10.645, 8.995, 10.365]], "O": [[9.989, 3.936, 0.385], [3.189, 3.054, 0.271], [3.79, 8.483, 5.948], [7.712, 0.75, 9.679], [9.055, 8.55, 4.656], [2.564, 5.54, 7.016], [7.902, 6.275, 7.341], [5.415, 4.813, 0.891], [5.339, 1.55, 1.707], [4.216, 7.762, 9.074], [0.683, 0.691, 7.958], [2.388, 9.689, 8.212], [8.472, 1.216, 4.737], [5.476, 1.314, 5.295], [9.496, 6.589, 9.364], [5.503, 6.699, 3.409], [5.14, 6.137, 6.565], [9.504, 3.394, 3.994], [3.131, 10.207, 3.52], [7.2, 3.245, 6.631], [6.282, 8.827, 5.612], [2.077, 1.462, 1.897], [4.341, 3.978, 5.516], [7.284, 8.71, 8.238], [8.905, 10.598, 2.141], [3.858, 2.836, 7.499], [1.7, 4.807, 4.664], [1.618, 4.227, 2.204], [2.728, 6.511, 0.599], [0.3, 2.56, 6.06], [0.08, 1.432, 3.363], [0.157, 1.391, 10.584], [1.47, 6.472, 9.071], [5.298, 10.159, 8.019], [3.413, 1.217, 9.427], [4.305, 4.246, 3.039], [9.442, 2.668, 8.397], [7.846, 4.92, 2.041], [4.786, 7.801, 1.216], [3.256, 0.556, 6.389], [2.757, 2.169, 4.385], [10.487, 6.557, 1.033]]}}, "structure_relaxed_by_dft": {"cubic_cell_side_angstrom": 10.673, "positions_angstrom": {"Al": [[1.093, 5.161, 8.022], [0.063, 9.073, 4.562], [9.009, 1.298, 2.851], [7.983, 7.215, 8.776], [0.173, 4.316, 5.382], [10.149, 1.709, 5.067], [3.871, 2.172, 5.802], [4.112, 4.662, 7.157], [3.228, 6.321, 9.511], [0.309, 7.205, 10.125], [2.866, 3.863, 3.835], [7.035, 2.202, 5.2], [1.504, 10.509, 6.666], [0.449, 2.447, 7.911], [5.961, 5.018, 9.866], [8.466, 4.657, 3.874], [3.683, 0.108, 8.009], [4.323, 8.801, 10.436], [6.719, 10.15, 9.032], [3.284, 3.147, 9.147], [1.655, 0.942, 3.608], [6.516, 7.863, 0.672]], "Hf": [[9.751, 8.695, 1.549], [6.39, 3.365, 2.045], [3.604, 1.105, 0.791], [9.418, 6.747, 5.757], [5.467, 8.003, 7.171], [0.901, 6.056, 2.858], [4.134, 5.976, 1.954], [5.762, 5.185, 4.69], [4.895, 10.062, 4.702], [1.124, 3.095, 0.598], [8.613, 5.6, 0.463], [8.758, 2.342, 10.266], [8.346, 4.25, 7.681], [1.173, 10.421, 9.772], [7.195, 7.949, 3.753], [2.491, 6.973, 5.527], [6.816, 0.096, 1.486], [2.589, 8.756, 2.276]], "N": [[0.607, 0.086, 5.076], [6.878, 6.616, 10.079], [2.9, 9.777, 0.39], [7.615, 6.115, 4.765], [6.038, 9.754, 3.074], [0.722, 7.809, 5.742], [4.298, 4.842, 9.044], [10.28, 5.144, 6.953], [1.446, 3.574, 9.001], [7.926, 2.017, 1.567], [6.017, 9.577, 10.636], [7.966, 7.65, 1.752], [0.663, 8.658, 2.82], [7.606, 4.075, 9.7], [10.075, 5.671, 4.09], [2.782, 6.951, 3.368], [6.807, 3.536, 3.987], [10.644, 8.977, 10.395]], "O": [[9.995, 3.965, 0.39], [3.187, 3.026, 0.281], [3.841, 8.488, 5.944], [7.672, 0.772, 9.671], [9.026, 8.518, 4.56], [2.565, 5.588, 7.057], [7.897, 6.296, 7.314], [5.51, 4.81, 0.889], [5.345, 1.551, 1.617], [4.224, 7.744, 9.0], [0.612, 0.701, 7.966], [2.281, 9.664, 8.142], [8.406, 1.147, 4.606], [5.437, 1.29, 5.262], [9.485, 6.621, 9.44], [5.512, 6.676, 3.369], [5.13, 6.085, 6.53], [9.367, 3.413, 4.871], [3.087, 10.23, 3.515], [7.06, 3.212, 6.658], [6.295, 8.79, 5.528], [1.977, 1.393, 1.837], [4.179, 3.978, 5.434], [7.334, 8.723, 8.188], [8.828, 10.368, 2.099], [3.858, 2.84, 7.475], [1.758, 4.95, 4.713], [1.718, 4.255, 2.279], [2.736, 6.501, 0.573], [0.627, 2.665, 6.146], [10.648, 1.748, 3.282], [0.123, 1.424, 10.541], [1.492, 6.521, 9.081], [5.275, 10.124, 7.954], [3.366, 1.181, 9.383], [4.391, 4.26, 3.03], [9.438, 2.677, 8.308], [8.018, 4.744, 2.128], [4.788, 7.754, 1.164], [3.182, 0.551, 6.363], [2.748, 2.182, 4.329], [10.508, 6.562, 1.1]]}}, "run_times": ["melt and quench on the learned potential PET-MAD-S 1.6 (with VASP's single points, to correct its pressure), 5 runs (97 to 102 atoms): 5,913 to 11,270 s each on 4 vCPUs (AMD EPYC, Intel Xeon).", "r²SCAN+rVV10 relaxation in VASP, 6 runs (97 to 102 atoms): 201 to 772 s each on 16 vCPUs (AMD EPYC, Intel Xeon).", "r²SCAN response to a field in VASP, 4 runs (100 to 102 atoms): 997 to 2,195 s each on 16 vCPUs (AMD EPYC).", "r²SCAN+rVV10 force constants in VASP, 4 runs (100 to 102 atoms): 431 to 805 s each on 16 vCPUs (AMD EPYC, Intel Xeon).", "r²SCAN+rVV10 elastic constants in VASP, 6 runs (97 to 102 atoms): 708 to 1,314 s each on 16 vCPUs (AMD EPYC, Intel Xeon).", "HSE06 levels in VASP, 4 runs (100 to 102 atoms): 158 to 225 s each on 16 vCPUs (AMD EPYC).", "r²SCAN optical spectrum in VASP, 4 runs (100 to 102 atoms): 356 to 676 s each on 16 vCPUs (AMD EPYC, Intel Xeon).", "melt and quench on the learned potential PET-MAD-S 1.6 (100 atoms): 3,540 s on 4 vCPUs (Intel Xeon)."]}